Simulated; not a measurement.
{"formula": "Sr3BCNCl2", "space_group": "Pnma", "property": "band gap", "method": {"name": "HSE06, without phonons or spin–orbit coupling, but for the values that name the coupling", "program": "dft", "known_error": "In our tests on 150 semiconductors to which it gave 1 to 4 eV, HSE06 missed the measured gap by 0.3 eV on average, and was up to about 1 eV too narrow in ionic ones."}, "values": {"band_gap_eV": 2.75, "gap_type": "direct", "valence_top_at": "Γ", "conduction_bottom_at": "Γ", "least_direct_gap_eV": 2.75, "band_gap_with_spin_orbit_eV": 2.75}, "structure": {"cell": {"a": 14.617, "b": 4.073, "c": 11.674}, "sites": [["Sr", "4c", 0.1111, 0.25, 0.1325], ["Sr", "4c", 0.3241, 0.25, 0.3016], ["Sr", "4c", 0.3573, 0.25, 0.9381], ["B", "4c", 0.2557, 0.25, 0.6089], ["C", "4c", 0.2849, 0.25, 0.7265], ["N", "4c", 0.2426, 0.25, 0.4935], ["Cl", "4c", -0.0028, 0.25, 0.3603], ["Cl", "4c", 0.0435, 0.25, 0.8915]], "relaxed_in": "r²SCAN", "starting_structure": "a calculated one from the Materials Project"}, "ground_state": {"method": "r²SCAN", "program": "dft", "energy_above_hull_meV_per_atom": 0, "band_gap_eV": 2.19, "magnetic_order": "none"}, "notes_on_the_results": {"notes": ["Spin–orbit coupling doesn't change the gap in r²SCAN on this structure, and so is taken not to change HSE06's."]}, "run_times": {"this_property": ["HSE06 single point with band energies (32 atoms, 12 k-points, bands at 5 k-points): 34 s on 32 vCPUs (AMD EPYC).", "r²SCAN+SOC single point with band energies (32 atoms, 12 k-points, with a search for the band edges over many further k-points): 85 s on 16 vCPUs (AMD EPYC).", "Together these used 41 vCPU-minutes.", "Of these, the runs added for a study of the band edges with spin–orbit coupling (methods run: r²SCAN+SOC) used 23 vCPU-minutes.", "A calculation may also rest on runs that weren't added for it."]}}